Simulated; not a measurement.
{"step": "COOH* → CO* + OH*", "face": "NiSi(111)", "about": "Part of a network of reactions for the thermal atomic layer deposition of NiSi on itself. The slab was cut from the crystal at rev-vdW-DF2's lattice (a = 5.156, b = 3.364, c = 5.600 Å), and is 8.2 Å thick, with its lowest 57% of atoms held and Ni and Si outermost. In rev-vdW-DF2 it had the lowest surface energy, by only 1 to 3%, of 39 endings of 9 low-index faces that aren't polar, each in its smallest cell, at chemical potentials midway between those of the film's equilibria with its two neighbouring solids. In rev-vdW-DF2's tests of this slab with Cl, CO and an adatom, a finer k-mesh than the energies' moved an energy of adsorption by up to 0.01 eV (0.8%), a wider cell (where the site was the same) by 0.009 eV (0.7%), and more held layers by 0.03 eV (2.3%), where the percentages are of those energies' mean size.", "method": "Plane-wave PAW DFT in our DFT code. rev-vdW-DF2 made the structures and vibrations, from starts that learned potentials proposed, and r²SCAN+rVV10, optB88-vdW and RPBE are single points on those structures. optB88-vdW is close kin to rev-vdW-DF2, so their agreement shows little, and RPBE has no dispersion, so it binds large fragments too weakly. A star marks what is adsorbed. Each fragment is alone in its cell on a clean face, where a film that grows is crowded and rough. Energies are electronic, with no zero-point energy unless they say so. The slab is Ni42Si48, with its lowest 51 atoms held, in a cell of 1.16 nm² by 25 Å, with a dipole correction. Its k-mesh is 2×2 shifted for structures and 3×3 shifted for energies, which are extrapolated from a Gaussian smearing of 0.2 eV. Each energy had a search for lower electronic states. rev-vdW-DF2's also tested for a magnet, and the other methods have spin only where it found one. Wavenumbers are with the slab held still, so by the reduced mass the stretch of a bond to one of its atoms is too low, by up to about half where that atom is much the lighter. Reactants and products are each at their lowest found, and apart, from runs that aren't among those timed here. Atoms count as bonded within 1.22 times the sum of their covalent radii plus 0.1 Å, and hollows of different stacking aren't told apart.", "search": "The learned potential PET-MAD began 18 scans and 40 guesses with the bonds half made, and refined the lowest, which it also tried at 24 other places. Another learned potential climbed from 32 copies of the lowest tops. DFT tried 1 of the lowest paths, and a lower one may exist. Moves between sites and conformers are taken to be faster than the step. One calculator jumped between all these structures, which is the likely cause of any warning on its trajectory's energy.", "known_errors": ["Against 15 barriers of small molecules on Ru, Rh, Ir and NiAl, derived from measurements (three are those of functionals that match molecular beams, one of them RPBE), the mean absolute error was 0.41 eV (46% of the mean size) in rev-vdW-DF2, 0.50 (55%) in r²SCAN+rVV10, 0.35 (39%) in optB88-vdW and 0.16 (18%) in RPBE. On average rev-vdW-DF2 put the 7 from the gas 0.56 eV (77%) too low, the 5 splittings on the surface 0.29 eV (31%) too low and the 3 recombinations 0.28 eV (22%) too high. In rev-vdW-DF2, 29 differences between them of over 0.2 eV (0.87 on average) were 58% off, and 86% had the right sign. So rev-vdW-DF2 missed our pass mark (0.2 eV and 25%, with differences under 50% off and 85% right in sign). RPBE met it. Trends between faces are barely tested. No measured case had a halogen, a precursor or a large ligand, or was on Mo or a silicide.", "A random 162 steps were searched again on PET-MAD alone, about three times as hard and from another seed. In rev-vdW-DF2 its top was over 0.1 eV lower (about 14% of a typical barrier) in 24, and that much higher in 11. Only 10 of the lower ones were converged saddles that lead to the products, and those were at most 0.5 eV lower.", "As a test of the program alone, VASP made r²SCAN+rVV10 single points on the same structures for 1099 steps of smaller fragments without spin. Its barriers differed from our DFT code's by a mean 0.004 eV (0.6% of their mean size), and by at most 0.03."], "outcome": "The top is a saddle that was converged on DFT's forces, with a negative curvature along its mode. DFT relaxations from its two sides gave the structures before and after it. Those could stop at 0.05 eV/Å, so either may be a shelf and no true minimum.", "top_above_the_reactants_eV": {"rev-vdW-DF2": 0.58, "r²SCAN+rVV10": 0.69, "optB88-vdW": 0.55, "RPBE": 0.51, "range": "0.18 eV, 31% of their mean size (0.14 eV without RPBE)"}, "reaction_energy_eV": {"rev-vdW-DF2": -0.69, "r²SCAN+rVV10": -0.67, "optB88-vdW": -0.76, "RPBE": -0.87, "range": "0.20 eV, 27% of their mean size (0.09 eV without RPBE)", "signs": "agree"}, "rates": {"about": "By transition-state theory, at kT/h over the highest in free energy of the top and the two sides, with no tunnelling, diffusion or count of equivalent paths. Where two fragments meet, a constant is per site, and is to be multiplied by both coverages. The adsorbate's atoms vibrate harmonically on a rigid slab, with imaginary modes and those under 50 cm⁻¹ raised to that, which understates the entropy of what is loosely bound.", "°C": [200, 300, 400], "forward": {"rev-vdW-DF2_zero_point_change_to_the_top_eV": -0.07, "rev-vdW-DF2_prefactor_over_the_top_at_300_°C_per_s": "1.8e+13", "log10_rate_constant_per_s": {"rev-vdW-DF2": [7.7, 8.7, 9.5], "r²SCAN+rVV10": [6.6, 7.8, 8.7], "optB88-vdW": [8.0, 9.0, 9.7], "RPBE": [8.5, 9.4, 10.0], "range": [1.9, 1.6, 1.3], "range_without_RPBE": [1.4, 1.2, 1.0]}}, "backward": {"rev-vdW-DF2_zero_point_change_to_the_top_eV": 0.03, "rev-vdW-DF2_prefactor_over_the_top_at_300_°C_per_s": "1.1e+12", "log10_rate_constant_per_s": {"rev-vdW-DF2": [-1.8, 0.6, 2.2], "r²SCAN+rVV10": [-2.8, -0.3, 1.5], "optB88-vdW": [-2.2, 0.2, 1.9], "RPBE": [-3.0, -0.4, 1.4], "range": [1.2, 1.0, 0.8], "range_without_RPBE": [1.0, 0.9, 0.7]}}}, "in_rev-vdW-DF2": {"apart": {"COOH*": "O to 1 Si; C to 1 Si", "CO*": "C to 2 Si", "OH*": "O to 1 Si"}, "along_the_path": {"before": {"eV_against_the_top_on_the_structures_mesh": -0.18, "parting_C2–O3_Å": 1.36, "bonded": "C to 1 Si"}, "top": {"eV_against_the_top_on_the_structures_mesh": 0.0, "parting_C2–O3_Å": 1.5, "bonded": "C to 1 Si; O to 1 Si"}, "after": {"eV_against_the_top_on_the_structures_mesh": -0.4, "parting_C2–O3_Å": 2.75, "bonded": "C to 1 Si; O to 1 Si"}}, "at_the_top": {"bonds_to_the_slab_Å": {"C2–Si(s)": [1.94], "O3–Si(s)": [2.06]}, "own_bonds_Å": {"O1–C2": 1.19, "C2–O3": 1.5, "O3–H4": 0.98}, "bader_charge_e": -0.84, "bader_charges_e": {"O1": -1.11, "C2": 0.8, "O3": -1.12, "H4": 0.58}, "work_function_eV": {"clean": 4.92, "with_it": 4.84}, "largest_move_of_a_slab_atom_Å": 0.14, "wavenumbers_cm-1": "75i 45 141 265 290 338 436 528 737 1116 1765 3509", "structure_Å": "O1 0.00 0.00 2.74; C2 -0.30 -0.51 1.71; O3 -1.69 -1.08 1.61; H4 -2.24 -0.72 2.35; Si(s) 0.56 -0.69 -0.02; Si(s) -2.59 -1.52 -0.19"}}, "run_times": ["a search for a fragment's poses with the learned potential PET-MAD (94 atoms): 679 s on 16 vCPUs (AMD EPYC).", "a search for a step's saddles with the learned potential PET-MAD (94 atoms): 3,605 s on 16 vCPUs (AMD EPYC).", "rev-vdW-DF2 search for a saddle and its ends in our DFT code, with the learned potential PET-MAD choosing the steps (94 atoms): 618 s on 16 vCPUs (AMD EPYC).", "rev-vdW-DF2 relaxation of a slab in our DFT code (90 atoms): 40 s on 16 vCPUs (AMD EPYC).", "rev-vdW-DF2 single point on a slab in our DFT code, with a search for lower electronic states, 3 runs (90 to 94 atoms): 27 to 405 s each on 16 vCPUs (AMD EPYC).", "r²SCAN+rVV10 single point on a slab in our DFT code, with a search for lower electronic states, 2 runs (90 to 94 atoms): 126 to 241 s each on 16 vCPUs (AMD EPYC).", "optB88-vdW single point on a slab in our DFT code, with a search for lower electronic states, 2 runs (90 to 94 atoms): 44 to 65 s each on 16 vCPUs (AMD EPYC).", "RPBE single point on a slab in our DFT code, with a search for lower electronic states, 2 runs (90 to 94 atoms): 29 to 33 s each on 16 vCPUs (AMD EPYC).", "searches for saddles and their ends with a learned potential, and not DFT (94 atoms): 25 s on one shared H100.", "rev-vdW-DF2 force constants of an adsorbate by finite differences in our DFT code (94 atoms): 605 s on 16 vCPUs (AMD EPYC)."]}